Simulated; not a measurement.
{"material": "amorphous Zr₇₄Ta₂₁La₅ oxide", "family": "amorphous high-κ oxides", "design": {"base": "Zr", "second": "Ta", "second_percent": 21, "third": "La", "third_percent": 5, "fourth": null, "fourth_percent": 0, "nitrogen": 0}, "nominal_atomic_percent": {"La": 1.62, "O": 67.53, "Ta": 6.82, "Zr": 24.03}, "method": "One cell of this glass, which learned potentials quenched from the melt and DFT then relaxed. One cell's values scatter about the glass's. Springs kept the hot anions from pairing. So fast a quench leaves more disorder than a real glass has, and the composition may really crystallise or unmix. VASP then calculated the cells in r²SCAN+rVV10 at one k-point, without spin. A cell counts as relaxed if no force is over 0.15 eV/Å. A learned potential proposes how the ions follow a strain or a field, and directions in which it slides are pinned. That can leave one cell's modulus a fifth too high. The moduli are Voigt's averages, an upper bound. Neighbours are counted within 1.32 times the cation's usual distance to its three nearest anions, and their means are over the cations. The mean bond length averages each kind of bond's median. The formation energy is from the elements' crystals and molecules, whose runs had their own cutoff and k-meshes, with no correction. The electrons' responses are plain r²SCAN's. The spectrum is of independent electrons on a finer mesh, with the empty bands raised by HSE06's shift. Tauc's line is fitted where α is 30,000 to 200,000 per cm, and no gap is given where it ends well below the cells' lowest transitions. The index is at 633 nm, from ε∞ in a finite field, with that spectrum's dispersion.", "check_against_measurements": {"summary": "Against measurements on dense films and bulk glasses of oxides and oxynitrides, this method's mean error, and its root-mean-square error in a change, were: density 1% low and 5% (45 cases); Young's modulus 18% low and 21% (29 cases); index 1% high and 3% (34 cases); dielectric constant κ 3% low and 37% (76 cases); Tauc gap 13% low and 23% (31 cases, and 1 with no value). Over amorphous materials of all sorts, they were 1% high and 2% for 50 bond lengths, and 1% high and 13% for 53 coordination numbers. No formation energy or thermal conductivity was compared.", "properties": {"density": {"bar": "met", "least_change_taken_as_resolved": "12%"}, "Young's modulus": {"bar": "missed, with an error in a change of 21% (23% among films), against a bar of 11% and 64% for predicting no change", "least_change_taken_as_resolved": "26%"}, "refractive index": {"bar": "missed, with an error in a change of 4.1% among films, against a bar of 3.5% and 19% for predicting no change", "least_change_taken_as_resolved": "7%"}, "dielectric constant κ": {"bar": "missed, with an error in a change of 37% (45% among films), against a bar of 15% and 90% for predicting no change", "least_change_taken_as_resolved": "57%"}, "Tauc gap": {"bar": "missed, with an error in a change of 23%, against a bar of 9% and 39% for predicting no change", "least_change_taken_as_resolved": "26%"}, "mean bond length": {"bar": "missed, with an error in a change of 2.7% among films, against a bar of 2% and 22% for predicting no change", "least_change_taken_as_resolved": "4%"}, "mean coordination number": {"bar": "missed, with an error in a change of 13% (15% among films), against a bar of 10% and 69% for predicting no change", "least_change_taken_as_resolved": "17%"}}}, "known_limit": "In the comparison with measurements, five of nine films with much La or Zr had a calculated κ of 1.6 to 1.8 times the measured one, though two of LaLuO₃ had a third too little. So a rise in κ that comes from adding either may not be real.", "atoms_in_the_cell": {"La": 1, "O": 67, "Ta": 7, "Zr": 24}, "density_g_per_cm3": 5.999, "youngs_modulus_gpa": 116.935, "mean_coordination": 6.406, "mean_bond_length_angstrom": 2.113, "formation_energy_ev_per_atom": -3.493, "static_dielectric_constant": 20.474, "refractive_index": 2.155, "tauc_gap_ev": 4.768, "bulk_modulus_gpa": 104.838, "shear_modulus_gpa": 44.492, "electronic_dielectric_constant": 4.473, "hse06_gap_between_levels_at_gamma_ev": 4.416, "failures": [], "structure_from_the_learned_potential": {"cubic_cell_side_angstrom": 10.918, "positions_angstrom": {"La": [[0.413, 6.363, 3.731]], "O": [[4.082, 3.969, 0.957], [9.602, 5.97, 1.872], [9.191, 10.593, 3.406], [10.894, 8.465, 7.503], [0.608, 7.832, 1.533], [0.356, 2.605, 5.456], [7.778, 6.905, 7.006], [1.23, 9.467, 3.679], [5.933, 1.125, 7.007], [6.597, 0.783, 4.042], [8.169, 6.365, 4.185], [6.814, 8.867, 4.697], [7.794, 4.279, 1.173], [5.756, 5.289, 10.245], [3.524, 8.58, 10.61], [5.024, 6.847, 8.006], [2.249, 5.719, 2.227], [6.637, 9.755, 1.975], [5.868, 4.585, 2.648], [4.137, 10.521, 2.224], [4.128, 1.191, 4.816], [9.182, 9.019, 9.697], [3.085, 1.631, 10.887], [2.459, 10.316, 5.882], [0.134, 2.723, 8.055], [4.204, 9.103, 4.491], [4.971, 9.521, 6.931], [6.374, 3.487, 5.177], [2.513, 1.969, 7.179], [5.621, 10.344, 10.428], [0.841, 7.412, 9.845], [10.649, 4.187, 3.418], [0.713, 2.323, 10.54], [2.522, 3.617, 9.061], [1.702, 4.661, 5.099], [1.211, 3.192, 1.86], [3.738, 7.761, 2.214], [1.753, 7.559, 5.828], [10.025, 8.143, 4.881], [7.6, 7.041, 0.323], [0.235, 5.008, 0.05], [2.933, 5.77, 10.391], [5.006, 3.751, 7.633], [9.118, 8.644, 1.343], [5.969, 2.005, 1.904], [8.407, 9.556, 6.757], [0.106, 10.903, 0.938], [3.473, 3.567, 3.601], [2.702, 5.736, 7.437], [4.235, 6.328, 4.883], [5.945, 7.119, 2.73], [9.013, 0.841, 8.485], [1.603, 1.324, 3.646], [2.805, 8.247, 8.048], [5.813, 2.382, 10.347], [0.361, 10.912, 9.176], [9.243, 3.126, 10.283], [3.492, 0.028, 8.756], [8.941, 3.469, 6.908], [9.169, 6.213, 9.402], [6.566, 8.434, 9.292], [9.323, 2.025, 1.759], [8.333, 1.313, 5.878], [0.258, 5.394, 7.714], [10.706, 0.013, 6.551], [8.163, 0.213, 0.367], [7.466, 4.508, 8.46]], "Ta": [[5.206, 8.855, 2.92], [1.263, 7.104, 8.041], [10.008, 1.866, 6.596], [9.765, 10.027, 8.219], [8.196, 7.759, 5.443], [5.927, 3.806, 0.597], [1.452, 3.199, 3.748]], "Zr": [[4.123, 5.664, 3.054], [7.439, 9.237, 0.071], [5.322, 2.572, 3.835], [6.973, 10.741, 5.81], [0.701, 9.306, 5.655], [9.538, 4.312, 8.73], [10.585, 9.675, 2.277], [6.794, 3.075, 7.038], [3.864, 7.722, 6.244], [2.108, 3.919, 0.191], [9.965, 7.139, 0.17], [1.615, 3.915, 7.006], [1.926, 1.424, 9.172], [9.927, 1.186, 10.593], [2.877, 10.769, 3.842], [7.9, 0.71, 2.388], [7.555, 6.013, 2.244], [10.012, 3.908, 1.385], [3.914, 0.548, 6.833], [2.396, 7.307, 0.65], [7.141, 6.477, 9.055], [4.785, 0.878, 0.504], [4.595, 9.083, 9.046], [4.17, 5.104, 8.775]]}}, "structure_relaxed_by_dft": {"cubic_cell_side_angstrom": 10.891, "positions_angstrom": {"La": [[0.415, 6.359, 3.716]], "O": [[4.083, 4.012, 0.98], [9.589, 5.948, 1.857], [9.18, 10.579, 3.422], [10.872, 8.456, 7.497], [0.605, 7.821, 1.547], [0.355, 2.585, 5.43], [7.79, 6.86, 6.988], [1.234, 9.435, 3.682], [5.914, 1.123, 7.025], [6.569, 0.775, 4.039], [8.144, 6.355, 4.158], [6.779, 8.824, 4.674], [7.777, 4.26, 1.16], [5.743, 5.282, 10.221], [3.532, 8.59, 10.598], [5.038, 6.818, 7.955], [2.222, 5.686, 2.168], [6.623, 9.717, 1.98], [5.872, 4.54, 2.653], [4.129, 10.488, 2.219], [4.12, 1.185, 4.819], [9.171, 8.979, 9.685], [3.058, 1.685, 10.884], [2.453, 10.297, 5.885], [0.136, 2.717, 8.035], [4.178, 9.066, 4.489], [4.989, 9.524, 6.905], [6.369, 3.472, 5.177], [2.488, 1.963, 7.162], [5.63, 10.323, 10.394], [0.847, 7.421, 9.82], [10.598, 4.171, 3.418], [0.69, 2.344, 10.514], [2.519, 3.616, 9.032], [1.688, 4.654, 5.074], [1.196, 3.197, 1.847], [3.707, 7.735, 2.213], [1.742, 7.529, 5.841], [10.005, 8.119, 4.874], [7.595, 7.018, 0.305], [0.217, 4.993, 10.89], [2.929, 5.771, 10.343], [4.978, 3.721, 7.602], [9.089, 8.621, 1.364], [5.945, 1.99, 1.88], [8.376, 9.517, 6.733], [0.125, 10.88, 0.934], [3.457, 3.545, 3.591], [2.71, 5.723, 7.402], [4.218, 6.3, 4.839], [5.915, 7.08, 2.678], [8.966, 0.835, 8.474], [1.588, 1.308, 3.61], [2.83, 8.219, 8.031], [5.761, 2.373, 10.294], [0.352, 10.886, 9.152], [9.2, 3.106, 10.26], [3.501, 0.051, 8.773], [8.933, 3.491, 6.889], [9.16, 6.21, 9.363], [6.561, 8.412, 9.26], [9.29, 2.016, 1.764], [8.282, 1.311, 5.901], [0.268, 5.389, 7.692], [10.659, 0.011, 6.537], [8.145, 0.205, 0.37], [7.454, 4.476, 8.475]], "Ta": [[5.186, 8.821, 2.921], [1.277, 7.083, 8.01], [9.966, 1.87, 6.583], [9.729, 9.996, 8.199], [8.181, 7.735, 5.431], [5.923, 3.786, 0.588], [1.429, 3.187, 3.735]], "Zr": [[4.111, 5.63, 3.001], [7.418, 9.204, 0.076], [5.316, 2.576, 3.826], [6.918, 10.694, 5.812], [0.704, 9.297, 5.656], [9.539, 4.307, 8.729], [10.568, 9.661, 2.281], [6.786, 3.06, 7.041], [3.876, 7.678, 6.222], [2.105, 3.93, 0.195], [9.948, 7.134, 0.156], [1.628, 3.904, 6.99], [1.906, 1.432, 9.165], [9.887, 1.18, 10.573], [2.876, 10.743, 3.842], [7.87, 0.693, 2.39], [7.544, 5.997, 2.226], [9.991, 3.89, 1.373], [3.907, 0.572, 6.836], [2.383, 7.31, 0.63], [7.136, 6.456, 9.026], [4.748, 0.867, 0.484], [4.598, 9.073, 9.023], [4.173, 5.093, 8.75]]}}, "run_times": ["melt and quench on the learned potential PET-MAD-S 1.6 (with VASP's single points, to correct its pressure), 6 runs (98 to 101 atoms): 7,234 to 8,376 s each on 4 vCPUs (AMD EPYC).", "r²SCAN+rVV10 relaxation in VASP, 6 runs (98 to 101 atoms): 321 to 787 s each on 16 vCPUs (AMD EPYC, Intel Xeon).", "r²SCAN response to a field in VASP, 4 runs (98 to 101 atoms): 1,695 to 3,286 s each on 16 vCPUs (AMD EPYC, Intel Xeon).", "r²SCAN+rVV10 force constants in VASP, 4 runs (98 to 101 atoms): 345 to 959 s each on 16 vCPUs (AMD EPYC, Intel Xeon).", "r²SCAN+rVV10 elastic constants in VASP, 6 runs (98 to 101 atoms): 629 to 1,714 s each on 16 vCPUs (AMD EPYC, Intel Xeon).", "HSE06 levels in VASP, 4 runs (98 to 101 atoms): 165 to 301 s each on 16 vCPUs (AMD EPYC, Intel Xeon).", "r²SCAN optical spectrum in VASP, 4 runs (98 to 101 atoms): 589 to 1,275 s each on 16 vCPUs (AMD EPYC)."]}